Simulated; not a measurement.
{"formula": "Li3TlTh2Te6", "space_group": "C2/m", "property": "orbital make-up of the electronic states", "method": {"name": "r²SCAN+rVV10, with Löwdin's projections of the states", "program": "our DFT code", "known_error": "In our tests on 61 crystals, our DFT code and VASP agreed within 0.05 eV on a centre and 1 point on a share nine times in ten, but another choice of orbitals often changes a share by 10 to 60% of itself, and typically moves a centre by 0.1 eV, or by 0.3 for an early metal's d and 0.7 for a metal's p."}, "notes": ["Our DFT code projects the states on free atoms' orbitals, made orthogonal by Löwdin's method, and our own script averages over energy, so counts and shares are approximate.", "A shell's centre is the mean energy of the middle 80% of its filled states, over all its element's atoms, and its marks are the means around their 10% and 90% points. Its count includes its share of the bonds, so a formally empty shell has one too.", "The shares of the highest filled and the lowest empty state are means over any states that are degenerate with them. Those within 0.3 eV can differ, since a flatter band nearby can outweigh that state.", "In reality the 5f states of Th are much changed by spin–orbit coupling and by correlation, which are left out, so their figures are only a rough guide.", "The rest of the states lies in shells that aren't named, such as most elements' outer s, or in no orbital, as between the atoms. Most metals' empty p shells aren't projected on, so their neighbours' counts and shares take in part of that weight.", "The d shell of Th is wide enough to take in part of the neighbours' states, so its weight in the filled states can be too high.", "The f shell of Th is empty in the free atom, so its count is mixed in from other states, and its weight in the filled states depends much on the projection.", "r²SCAN puts the empty f levels of Th too low, so their share of the lowest empty states can be too high.", "These states are calculated without spin–orbit coupling, which would split Te 5p, Th 5f, Th 6d and Tl 6p."], "caution": "The crystal's structure or ground state is in some doubt; see the notes after the results.", "values": {"filled_shells": {"Tl 6s": {"electrons_per_atom": 1.9, "centre_eV": -4.55, "lower_mark_eV": -6.2, "upper_mark_eV": -0.6}, "Tl 6p": {"electrons_per_atom": 1.2, "centre_eV": null, "lower_mark_eV": null, "upper_mark_eV": -1.6}, "Th 6d": {"electrons_per_atom": 2.4, "centre_eV": null, "lower_mark_eV": null, "upper_mark_eV": -1.4}, "Th 5f": {"electrons_per_atom": 0.6, "centre_eV": -1.96, "lower_mark_eV": -4.5, "upper_mark_eV": -1.1}, "Te 5s": {"electrons_per_atom": 1.7, "centre_eV": -10.95, "lower_mark_eV": -11.5, "upper_mark_eV": -9.3}, "Te 5p": {"electrons_per_atom": 4.6, "centre_eV": -2.52, "lower_mark_eV": -4.0, "upper_mark_eV": -1.2}}, "shares_within_0.3_eV_of_the_valence_band_top_percent": {"Te 5p": 58, "Tl 6s": 21, "Th 6d": 14, "Th 5f": 4, "Tl 6p": 1, "the rest": 3}, "shares_within_0.3_eV_of_the_conduction_band_bottom_percent": {"Th 6d": 71, "Te 5p": 11, "Th 5f": 9, "Te 5s": 1, "the rest": 9}, "shares_of_the_highest_filled_state_percent": {"Te 5p": 58, "Tl 6s": 21, "Th 6d": 14, "Th 5f": 4, "the rest": 2}, "shares_of_the_lowest_empty_state_percent": {"Th 6d": 75, "Te 5p": 10, "Th 5f": 4, "Te 5s": 1, "the rest": 10}}, "structure": {"cell": {"a": 18.894, "b": 4.487, "c": 9.003, "beta": 100.06}, "sites": [["Li", "2a", 0, 0, 0], ["Li", "4i", 0.342, 0, 0.6648], ["Tl", "2c", 0, 0, 0.5], ["Th", "4i", 0.3411, 0, 0.1695], ["Te", "4i", 0.1676, 0, 0.0839], ["Te", "4i", 0.1794, 0, 0.5989], ["Te", "4i", 0.4987, 0, 0.7758]], "relaxed_in": "r²SCAN+rVV10", "starting_structure": "a calculated one from the Alexandria database"}, "ground_state": {"method": "r²SCAN+rVV10", "program": "our DFT code", "energy_above_hull_meV_per_atom": 60, "magnetic_order": "none"}, "notes_on_the_results": {"notes": ["Part of Tl 6p lies far down, among the s bands, which pull its lower mark down to −10.8 eV, and can pull its centre too, which comes out at −3.96 eV, so neither is given as a value.", "Part of Th 6d lies far down, among the s bands, which pull its lower mark down to −9.9 eV, and can pull its centre too, which comes out at −3.52 eV, so neither is given as a value.", "Energies are from the valence-band top, and states are counted down to −12 eV, or −17 for Tl 6s, Tl 6p, Th 6d, Te 5s and Te 5p. A shell may have gaps between its marks, so its centre is a mean and needn't be a level. Weight in a distant band can pull a mark far out, and the centre too.", "The remaining notes are on the crystal's structure and ground state.", "The crystal's relaxation moved far from the starting structure.", "In r²SCAN+rVV10, a gap as narrow as this crystal's is often half the real one, or less."]}, "run_times": {"this_property": ["Our DFT code, r²SCAN+rVV10 single point with density of states (12 atoms, 196 k-points, 1,183-point k-mesh for the density of states): 86 s on 16 vCPUs (Intel Xeon)."]}}